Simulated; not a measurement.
{"formula": "Mo17O47", "space_group": "P1", "property": "magnetic ground state among collinear orders", "method": {"name": "r²SCAN+U (U = 2.7 eV on Mo)", "program": "dft", "known_error": "On oxides and halides with a U in our tests, it told rightly whether a magnet has a net moment or is an antiferromagnet in 158 of 184, missed measured ordered moments by 0.3 μB on average, and gave an order to 10 of 11 that really have none. Its competing phases and elements may have used any of our builds. Put on one zero, their energies agreed within 0.13 meV per atom in nine of ten, but about one magnetic run in fifty ended in another state."}, "notes": ["The moments are spins alone, and a site's is that within a sphere whose radius is about 0.4 of its atom's shortest bond. That holds only a third to three quarters of a 4d or 5d ion's spin.", "A label such as Mo1 counts that element's sites, in the structure's order."], "caution": "Some of these results are doubtful; see the notes after them.", "structure": {"cell": {"a": 3.861, "b": 12.322, "c": 18.798, "alpha": 77.41, "beta": 90, "gamma": 90.04}, "sites": [["Mo", "1a", 0, 0, 0], ["Mo", "1a", 0.0071, 0.2537, 0.3223], ["Mo", "1a", 0.0075, 0.6899, 0.391], ["Mo", "1a", 0.0544, 0.1649, 0.1445], ["Mo", "1a", 0.0599, 0.7785, 0.5689], ["Mo", "1a", 0.06, 0.7301, 0.0728], ["Mo", "1a", 0.0898, 0.2123, 0.6415], ["Mo", "1a", 0.1092, 0.861, 0.2069], ["Mo", "1a", 0.1019, 0.1891, 0.8173], ["Mo", "1a", 0.1294, 0.4758, 0.8559], ["Mo", "1a", 0.117, 0.5483, 0.2325], ["Mo", "1a", 0.1219, 0.3952, 0.4808], ["Mo", "1a", 0.9844, 0.468, 0.05], ["Mo", "1a", 0.9785, 0.7475, 0.9013], ["Mo", "1a", 0.9831, 0.0827, 0.5075], ["Mo", "1a", 0.9867, 0.4743, 0.6626], ["Mo", "1a", 0.9872, 0.9393, 0.715], ["O", "1a", 0.0372, 0.1361, 0.408], ["O", "1a", 0.0408, 0.3328, 0.1049], ["O", "1a", 0.0446, 0.1083, 0.0481], ["O", "1a", 0.0395, 0.6419, 0.9949], ["O", "1a", 0.0409, 0.8332, 0.6642], ["O", "1a", 0.0386, 0.6094, 0.6072], ["O", "1a", 0.0402, 0.8661, 0.8071], ["O", "1a", 0.0416, 0.0622, 0.6183], ["O", "1a", 0.0476, 0.1893, 0.2482], ["O", "1a", 0.0468, 0.2967, 0.7177], ["O", "1a", 0.0411, 0.9375, 0.5192], ["O", "1a", 0.06, 0.6271, 0.8536], ["O", "1a", 0.0489, 0.4391, 0.9611], ["O", "1a", 0.0488, 0.8438, 0.9758], ["O", "1a", 0.0566, 0.0064, 0.1945], ["O", "1a", 0.0501, 0.0736, 0.9013], ["O", "1a", 0.0526, 0.5041, 0.7508], ["O", "1a", 0.0547, 0.7128, 0.1823], ["O", "1a", 0.0479, 0.7535, 0.4657], ["O", "1a", 0.0505, 0.3997, 0.2557], ["O", "1a", 0.0527, 0.8073, 0.3065], ["O", "1a", 0.0547, 0.098, 0.7384], ["O", "1a", 0.0628, 0.3555, 0.397], ["O", "1a", 0.0529, 0.2311, 0.5317], ["O", "1a", 0.0536, 0.5616, 0.1225], ["O", "1a", 0.0596, 0.5875, 0.3164], ["O", "1a", 0.0534, 0.8843, 0.0947], ["O", "1a", 0.0605, 0.3805, 0.5908], ["O", "1a", 0.0553, 0.5431, 0.4578], ["O", "1a", 0.0619, 0.3073, 0.8554], ["O", "1a", 0.5365, 0.4806, 0.0492], ["O", "1a", 0.5343, 0.7595, 0.8967], ["O", "1a", 0.5335, 0.0889, 0.5096], ["O", "1a", 0.5388, 0.4609, 0.6636], ["O", "1a", 0.5386, 0.9533, 0.7115], ["O", "1a", 0.5463, 0.2591, 0.328], ["O", "1a", 0.545, 0.992, 0.998], ["O", "1a", 0.5503, 0.1667, 0.143], ["O", "1a", 0.5474, 0.6839, 0.3856], ["O", "1a", 0.549, 0.7765, 0.57], ["O", "1a", 0.5563, 0.1819, 0.8135], ["O", "1a", 0.5623, 0.8549, 0.2054], ["O", "1a", 0.5496, 0.7293, 0.0732], ["O", "1a", 0.5506, 0.2127, 0.6401], ["O", "1a", 0.5723, 0.4625, 0.8564], ["O", "1a", 0.5658, 0.5522, 0.225], ["O", "1a", 0.57, 0.3905, 0.4884]], "relaxed_in": "r²SCAN+U (U = 2.7 eV on Mo)", "starting_structure": "a guess, made by putting other elements into another crystal's structure, and relaxing or resizing it with learned potentials"}, "values": {"magnetic_order": "ferrimagnetic", "kind_of_order_is_decided_in_this_method": false, "net_moment_μB_per_formula_unit": 0.3, "magnetisation_T": 0.004, "site_moments_μB": {"Mo1": -0.08, "Mo2": 0.08, "Mo3": 0.18, "Mo4": -0.95, "Mo5": 0.91, "Mo6": -0.45, "Mo7": 0.21, "Mo8": -0.07, "Mo9": 0.08, "Mo10": 0.35, "Mo12": 0.03, "Mo14": -0.41, "Mo15": 0.09, "Mo16": 0.08, "Mo17": 0.03, "O2": 0.04, "O3": 0.05, "O5": -0.05, "O9": 0.03, "O11": -0.06, "O15": 0.05, "O19": -0.07, "O30": -0.04, "O32": 0.06, "O38": 0.19, "O40": -0.19, "O43": 0.15, "O44": -0.05, "O45": -0.06}, "spin_polarisation_at_fermi_level_percent": -1, "list_of_orders": [{"order": "spins opposed in all of the Mo14–Mo6 pairs at 3.20 Å, all of the Mo10–Mo14 pairs at 3.67 Å and none of the Mo10–Mo5 pairs at 5.87 Å", "energy_meV_per_magnetic_atom": -10.9}, {"order": "the ground state's order (spins opposed in none of the Mo14–Mo6 pairs at 3.20 Å, all of the Mo10–Mo14 pairs at 3.67 Å and none of the Mo10–Mo5 pairs at 5.87 Å)", "energy_meV_per_magnetic_atom": -9.2}, {"order": "spins opposed in none of the Mo14–Mo6 pairs at 3.20 Å, none of the Mo10–Mo14 pairs at 3.67 Å and all of the Mo10–Mo5 pairs at 5.87 Å", "energy_meV_per_magnetic_atom": -6.3}, {"order": "parallel spins", "energy_meV_per_magnetic_atom": 0}]}, "ground_state": {"method": "r²SCAN+U", "program": "dft", "energy_above_hull_meV_per_atom": 8}, "notes_on_the_results": {"notes": ["By their coarse meshes of k-points, the list's energies can be several meV off.", "The polarisation is averaged over about 0.1 eV, and is negative since it favours the minority spin.", "The magnetic order is undecided, since the lowest states are too close to rank with confidence. One of them has a net moment of 5.1 μB per formula unit, and the values are for another. Spins are opposed in all of the Mo10–Mo14 pairs at 3.68 Å and in none of the Mo10–Mo10 pairs at 3.86 Å. The pairs that O bridges at over 140° are Mo–O–Mo at 3.68 Å (151°), all opposed; and Mo–O–Mo at 3.74 Å (162°) and 3.86 Å (170 to 179°), all parallel.", "This is the lowest state found from 27 collinear starts. The list's distances and energies, per magnetic atom, are from rougher runs with fewer k-points, on the structure relaxed from parallel spins. With the two compared states relaxed and with the full k-points, this state lies 15.5 meV per magnetic atom below parallel spins. The order that is lowest in the list ends 0.6 meV per magnetic atom above this one. The list leaves out further states, from −1.8 up. The atoms that count as magnetic here are 24% of the Mo.", "The electrons with a U may settle in several states, and this is the lowest that a search found in this cell.", "The ground state's Fermi level lies about 1.6 eV above a gap of about 0.3 eV, with 8 electrons between them for every 64 atoms.", "A U works against bonds between atoms of Mo or W, and favours moments in their place. In our tests the U stretched the Mo–Mo pairs of four halides 0.6 to 0.7 Å beyond their measured lengths, which r²SCAN alone missed by 0.2 to 0.3. It stretched two other crystals' by 0.2, and left several as they were. In this crystal, atoms of Mo or W have moments, and their polyhedra share edges or faces. Not all such neighbours really bond. But if these do, their moments, their couplings and the gap may be false, and a form with shorter bonds may be more stable. An oxide may also seem much more stable than it is: of 36 with such moments, the U lowered the energy above the hull in 28, and by over 100 meV per atom in 11.", "The crystal comes out as a metal with its U, which suits insulators: a U favours moments, and an order of charges or orbitals that would open a gap can be missed."]}}